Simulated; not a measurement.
{"formula": "Fe2NbAl", "space_group": "Fm-3m", "property": "surface energy and band edges", "of": {"face": "(1 1 0)", "termination": "Fe2NbAl, with Fe2NbAl at 2.08 Å beneath it as cut"}, "method": {"name": "r²SCAN on a slab, with HSE06 for the band edges that are marked so", "program": "dft", "known_error": "In our tests on ten faces, ionisation energies were on average 0.4 eV off in HSE06 and 0.8 in r²SCAN, and up to 1.1 and 1.7 too low (MgO), and seven faces' affinities 0.3 and 0.4 eV off on average, and up to 0.9 and 1.2; the surface energy is untested."}, "notes": ["The slab has no spin, so any moment that Fe would take up at the face is left out.", "The band edges given are the crystal's own.", "The surface stress is rough: in our test on one face of a metal, it went from 0.8 to 1.9 N/m with the mesh and the thickness.", "The cut breaks 16.4 Fe–Al (2.54 Å), 16.4 Fe–Fe (2.94 Å), 16.4 Fe–Nb (2.54 Å) and 16.4 Nb–Al (2.94 Å) bonds per nm², for the two new faces together.", "The slab is bare and stoichiometric. A learned potential (PET-OMat) chose its cut and starting positions, from which r²SCAN relaxed it, with its middle held. A reconstruction may have been missed.", "The remaining notes are on the crystal's structure and ground state.", "r²SCAN puts the magnetic metals Cr, Fe and Co too low in energy beside many of their compounds, so one that has been made can seem unstable, most of all where that element is among its competing phases.", "In an intermetallic compound, boride, carbide or silicide of a transition metal, the gap in r²SCAN can be too wide as well as too narrow."], "caution": "Some of these results are doubtful; see the notes after them.", "structure": {"cell": {"a": 5.875}, "sites": [["Fe", "8c", 0.25, 0.25, 0.25], ["Nb", "4a", 0, 0, 0], ["Al", "4b", 0.5, 0.5, 0.5]], "relaxed_in": "r²SCAN", "starting_structure": "a calculated one from the Open Quantum Materials Database", "slab": {"atoms": 40, "thickness_A": 20.8, "surface_cell": {"a": 4.15, "b": 5.88, "gamma": 90.0}}}, "values": {"surface_energy_J_per_m2": 3.02, "ionisation_energy_eV": 4.62, "electron_affinity_eV": 4.02, "ionisation_energy_hse06_eV": 4.89, "electron_affinity_hse06_eV": 3.71, "work_function_eV": 4.5, "gap_at_face_eV": 0.0, "tensile_surface_stress_averaged_over_directions_N_per_m": 3.6, "outer_atoms_move_out_from_slab_middle_A": {"Fe": -0.14, "Nb": 0.01, "Al": 0.08}}, "ground_state": {"method": "r²SCAN", "program": "dft", "energy_above_hull_meV_per_atom": 18, "magnetic_order": "none"}, "notes_on_the_results": {"notes": ["The face has states of its own at the Fermi level. Moments or a larger reconstruction could open a gap and lower the energy.", "HSE06 was run on a mesh that is coarse for a slab with no gap, so its band edges are less sure."]}, "run_times": {"this_property": ["The learned potential PET-OMat, first guess at the structure, which DFT may not use (4 atoms): 12 s on 4 vCPUs (AMD EPYC).", "The learned potential PET-OMat, screening and relaxations of candidate slabs, 3 runs (at most 128 atoms): from 31 s (1 face) to 80 s (7 faces) on 16 vCPUs (AMD EPYC), summing to 2.5 min.", "r²SCAN relaxation in a fixed cell, 12 runs (cell with vacuum): from 10 s (20 atoms, 36 k-points, 6 steps) to 72 s (56 atoms, 45 k-points, 2 steps) on 16 vCPUs, summing to 6.3 min.", "r²SCAN single point, 12 runs: from 11 s (40 atoms, 15 k-points, cell with vacuum) to 1.7 min (56 atoms, 91 k-points, cell with vacuum) on 16 vCPUs, summing to 8.8 min.", "r²SCAN single point, 10 runs: from 8 s (4 atoms, 490 k-points) to 66 s (4 atoms, 4,160 k-points) on 4 vCPUs (Intel Xeon), summing to 4.3 min.", "HSE06 single point with band energies (4 atoms, 7×7×7 k-mesh, bands at 1 k-point): 14 s on 16 vCPUs (Intel Xeon).", "r²SCAN single point with band energies (4 atoms, 7×7×7 k-mesh, bands at 1 k-point): 5 s on 4 vCPUs (Intel Xeon).", "r²SCAN single point with band energies (56 atoms, 91 k-points, bands at 26 k-points, cell with vacuum): 2.5 min on 16 vCPUs (Intel Xeon).", "HSE06 single point, 4 runs (cell with vacuum): from 61 s (20 atoms, 25 k-points) to 3.0 min (40 atoms, 15 k-points) on 16 vCPUs (Intel Xeon), summing to 7.2 min.", "Together these used 7.7 vCPU-hours.", "These runs were for 4 cuts of its faces together."]}}